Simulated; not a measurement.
{"formula": "LaPdSi3", "space_group": "P2/m", "property": "orbital make-up of the electronic states", "method": {"name": "r²SCAN, with Löwdin's projections of the states", "program": "our DFT code", "known_error": "In our tests on 61 crystals, our DFT code and VASP agreed within 0.05 eV on a centre and 1 point on a share nine times in ten, but another choice of orbitals often changes a share by 10 to 60% of itself, and typically moves a centre by 0.1 eV, or by 0.3 for an early metal's d and 0.7 for a metal's p."}, "notes": ["Our DFT code projects the states on free atoms' orbitals, made orthogonal by Löwdin's method, and our own script averages over energy, so counts and shares are approximate.", "A shell's centre is the mean energy of the middle 80% of its filled states, over all its element's atoms, and its marks are the means around their 10% and 90% points. Its count includes its share of the bonds, so a formally empty shell has one too.", "Energies are from the Fermi level, and states are counted down to −12 eV, or −17 for La 5d and Si 3p. A shell may have gaps between its marks, so its centre is a mean and needn't be a level. Weight in a distant band can pull a mark far out, and the centre too.", "Densities of states are of both spins, and are converged to about 5%, except beside narrow peaks and in dips. Those at the Fermi level are averaged over about 0.1 eV, so beside a steep edge they take in its tail.", "The rest of the states lies in shells that aren't named, such as most elements' outer s, or in no orbital, as between the atoms. Most metals' empty p shells aren't projected on, so their neighbours' counts and shares take in part of that weight.", "The d shell of La is wide enough to take in part of the neighbours' states, so its weight in the filled states and at the Fermi level can be too high.", "The f shell of La is empty in the free atom, so its count is mixed in from other states, and its weight in the filled states and at the Fermi level depends much on the projection."], "caution": "The crystal's structure or ground state is in some doubt; see the notes after the results.", "structure": {"cell": {"a": 4.191, "b": 4.193, "c": 11.218, "beta": 100.68}, "sites": [["La", "2m", 0.1694, 0, 0.3357], ["Pd", "2n", 0.4179, 0.5, 0.7841], ["Si", "2m", 0.3753, 0, 0.8968], ["Si", "2n", 0.033, 0.5, 0.1057], ["Si", "2n", 0.2793, 0.5, 0.5591]], "relaxed_in": "r²SCAN", "starting_structure": "a calculated one from the Alexandria database"}, "values": {"filled_shells": {"La 5d": {"electrons_per_atom": 2.3, "centre_eV": -2.6, "lower_mark_eV": -7.9, "upper_mark_eV": -0.4}, "La 4f": {"electrons_per_atom": 0.2, "centre_eV": -1.96, "lower_mark_eV": -5.8, "upper_mark_eV": -0.3}, "Pd 4d": {"electrons_per_atom": 9.2, "centre_eV": -4.18, "lower_mark_eV": -5.9, "upper_mark_eV": -2.1}, "Si 3p": {"electrons_per_atom": 2.8, "centre_eV": -3.34, "lower_mark_eV": -8.0, "upper_mark_eV": -0.8}}, "states_at_the_fermi_level_per_eV_per_atom": 0.26, "mean_states_per_eV_per_atom_in_ranges_from_the_fermi_level": {"−1.5 to 0 eV": 0.51, "−0.3 to 0 eV": 0.33, "0 to 0.3 eV": 0.24, "0 to 1.5 eV": 0.27}, "shares_at_the_fermi_level_percent": {"Si 3p": 44, "La 5d": 32, "Pd 4d": 9, "La 4f": 5, "the rest": 10}, "states_at_the_fermi_level_per_eV_per_atom_of_its_element": {"La 5d": 0.42, "La 4f": 0.062, "Pd 4d": 0.12, "Si 3p": 0.2}}, "ground_state": {"method": "r²SCAN", "program": "our DFT code", "energy_above_hull_meV_per_atom": 64, "magnetic_order": "none"}, "notes_on_the_results": {"notes": ["Within 1.5 eV of the Fermi level the density of states, per eV and atom and averaged over about 0.1 eV, is highest (0.70) at −1.40 eV. Within 1.5 eV of the Fermi level it is lowest (0.21) at +0.65 eV.", "The remaining notes are on the crystal's structure and ground state.", "Another structure of this formula, one from OQMD in space group I4mm, lies 58 meV per atom below the crystal."]}, "run_times": {"this_property": ["Our DFT code, r²SCAN single point with density of states (10 atoms, 324 k-points, 1,536-point k-mesh for the density of states): 47 s on 16 vCPUs (Intel Xeon)."]}}